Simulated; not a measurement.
{"formula": "VHO", "space_group": "F-43m", "property": "band gap", "method": {"name": "HSE06, without phonons or spin–orbit coupling", "program": "dft", "known_error": "In our tests on seven magnetic oxides of Ti or V, HSE06's gap was 0.9 to 2.2 eV wider than the measured one."}, "notes": ["The least direct gap is taken within one spin.", "HSE06's band edges were sought on its k-mesh, at points where the ground state's bands lie at or near their edges, and where its own levels pointed to a narrower gap. So a place that symmetry doesn't fix is usually taken from those bands, and is only rough.", "Excitations within a partly filled d shell can absorb light far below this gap.", "Coordinates of k are in the reciprocal axes of the conventional cell.", "The remaining notes are on the crystal's structure and ground state.", "r²SCAN can choose the wrong magnetic order, or give one to a crystal that really has none."], "structure": {"cell": {"a": 4.623}, "sites": [["V", "4a", 0, 0, 0], ["O", "4c", 0.25, 0.25, 0.25], ["H", "4d", 0.75, 0.75, 0.75]], "relaxed_in": "r²SCAN", "starting_structure": "a calculated one from the Alexandria database"}, "values": {"band_gap_eV": 3.24, "gap_type": "between opposite spins", "valence_top_at": "near k = (0.7, 0, 0)", "conduction_bottom_at": "W", "least_direct_gap_eV": 3.79, "least_direct_gap_at": "X"}, "ground_state": {"method": "r²SCAN", "program": "dft", "energy_above_hull_meV_per_atom": 57, "band_gap_eV": 1.6, "magnetic_order": "ferromagnetic"}, "notes_on_the_results": {"notes": ["The valence top is in the majority spin, and the conduction bottom in the other."]}, "run_times": {"this_property": ["HSE06 single point with band energies (3 atoms, 7×7×7 k-mesh, bands at 4 k-points, spin-polarised): 10 s on 16 vCPUs (Intel Xeon)."]}}